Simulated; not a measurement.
{"formula": "Li2ZrSn3S6", "space_group": "C2/m", "property": "effective masses", "method": {"name": "r²SCAN without spin–orbit coupling or phonons, as the bare bands' conductivity masses, averaged over each edge's carriers at 300 K", "program": "The DFT code and BoltzTraP2 26.3.1", "known_error": "In our tests against HSE06 with spin–orbit coupling, r²SCAN's mean masses were 8% off for the electrons of 12 semiconductors and 13% off for the holes of nine, which were mostly too light."}, "notes": ["A carrier's mass is the harmonic mean over directions.", "The distance to the next band is the least at one k-point, among the states within 0.1 eV of the edge.", "Spin–orbit coupling on its heavy atoms can change the masses markedly.", "Coordinates of k are in the reciprocal axes of the conventional cell."], "structure": {"cell": {"a": 6.783, "b": 11.877, "c": 6.88, "beta": 106.64}, "sites": [["Li", "4g", 0, 0.3061, 0], ["Zr", "2a", 0, 0, 0], ["Sn", "2d", 0, 0.5, 0.5], ["Sn", "4h", 0, 0.1633, 0.5], ["S", "4i", 0.2202, 0, 0.7443], ["S", "8j", 0.2351, 0.1518, 0.2137]], "relaxed_in": "r²SCAN", "starting_structure": "a calculated one from the Alexandria database"}, "values": {"electron_mass_mₑ": 0.81, "electron_masses_by_direction_mₑ": {"along [101]": 0.55, "along b": 1.1, "along [10−1]": 1.1}, "electron_density_of_states_mass_mₑ": 0.76, "effective_density_of_conduction_states_at_300_K_per_cm3": 1.6e+19, "conduction_bottom_at": "zone-boundary point k = (0, 1, 0.5)", "distance_to_the_next_conduction_band_eV": 0.28, "hole_mass_mₑ": 0.28, "hole_masses_by_direction_mₑ": {"at 7° from [101]": 0.18, "at 6° from [10−1]": 0.37, "along b": 0.45}, "hole_density_of_states_mass_mₑ": 0.29, "effective_density_of_valence_states_at_300_K_per_cm3": 4e+18, "valence_top_at": "zone-boundary point k = (0, 0, 0.5)", "distance_to_the_next_valence_band_eV": 0.98}, "ground_state": {"method": "r²SCAN", "program": "dft", "energy_above_hull_meV_per_atom": 91, "magnetic_order": "none"}, "notes_on_the_results": {"notes": ["The remaining notes are on the crystal's structure and ground state.", "At its size, the gap in r²SCAN is typically 20 to 40% too narrow, by our tests, and can be under half the real one."]}, "run_times": {"this_property": ["r²SCAN single point with band energies, 6 runs (12 atoms, 100 k-points): from 5 s (bands at 111 k-points) to 9 s (bands at 320 k-points) on 16 vCPUs (AMD EPYC), summing to 45 s.", "BoltzTraP2, band interpolation and Boltzmann transport (12 atoms, 4 bands, 688 irreducible k-points): 28 s on 4 vCPUs (Intel Xeon).", "Together these used 14 vCPU-minutes."]}}